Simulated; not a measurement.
{"formula": "Ca(SCN)2", "space_group": "C2/c", "property": "point defect", "of": {"defect": "Si on N's site"}, "method": {"name": "r²SCAN supercell at one k-point, searched from several starting structures in PBEsol, corrected for its size, and set against HSE06's band edges", "program": "VASP 6.6.1, with our DFT code for the band edges and the permittivity, and pydefect 0.10.1 for the correction", "known_error": "Twenty-four acceptors' levels were 0.26 eV from measured ones on average, and mostly too deep, and localised holes were up to 0.8 eV too deep; formation energies were 0.5 eV off for Schottky and Frenkel pairs, nearly all in halides, and a like calculation of neutral oxygen vacancies was 0.8 eV off."}, "notes": ["Charges from +3 to −1 were calculated, in a supercell of 56 atoms whose images lie 10.1 Å apart. There, at one mean-value k-point, away from Γ, VASP relaxed 16 defect structures with PBEsol, and then, with r²SCAN, the best at each charge that the defect held. A relaxation stops, often at its first step in the second functional, once it is predicted to gain under 4 meV more in the first or 8 meV in the second, and that gain is counted. One that runs out of steps may have up to 50 meV left. The size correction (after Kumagai and Oba) uses a static permittivity of 5.7 to 8.6 by axis.", "The remaining notes are on the crystal's structure and ground state.", "The gap in r²SCAN is typically 20 to 30% too narrow, by our tests."], "caution": "Some of these results are doubtful; see the notes after them.", "values": {"host_band_gap_eV": 4.6, "stable_charges": [3, 2, 1, 0, -1], "transition_levels": [{"charges": "+3/+2", "above_valence_band_eV": 0.69, "below_conduction_band_eV": 3.9}, {"charges": "+2/+1", "above_valence_band_eV": 0.75, "below_conduction_band_eV": 3.84}, {"charges": "+1/0", "above_valence_band_eV": null, "below_conduction_band_eV": null}, {"charges": "0/-1", "above_valence_band_eV": 2.9, "below_conduction_band_eV": 1.7, "kind": "hole localised at the defect"}], "formation_energy_with_fermi_level_at_valence_band_top_eV": {"+3": 4.67, "+2": 5.36, "+1": 6.11, "0": 7.52, "-1": 10.42}, "formation_energy_with_fermi_level_in_mid_gap_eV": 7.52, "growth_for_these_energies": {"chemical_potentials_from_elements_at_0_K_eV": {"Si": -2.99, "N": 0.0}, "in_equilibrium_with": ["the phases into which the crystal would decompose, in its place", "solid Si₃N₄ from the Materials Project"]}, "unpaired_electrons": {"+3": 0, "+2": 1, "+1": 0, "0": 1, "-1": 0}}, "structure": {"cell": {"a": 9.754, "b": 6.404, "c": 7.761, "beta": 90.29}, "sites": [["Ca", "4e", 0, 0.0883, 0.25], ["C", "8f", 0.1162, 0.3599, 0.8979], ["N", "8f", 0.0566, 0.2128, 0.95], ["S", "8f", 0.2006, 0.4426, 0.3233]], "relaxed_in": "r²SCAN", "starting_structure": "a measured one from the Crystallography Open Database"}, "ground_state": {"method": "r²SCAN", "program": "our DFT code", "energy_above_hull_meV_per_atom": 193, "magnetic_order": "none"}, "notes_on_the_results": {"notes": ["Aligned by the mean electrostatic potential, HSE06's valence-band top lies 0.38 eV below r²SCAN's, and its conduction-band bottom 0.37 eV above r²SCAN's, whose gap is 3.84 eV with the supercell's settings. Unless it is said below, a deep level stays put while those edges move, so its depth changes by that edge's shift.", "The level (+1/0) isn't settled, since if the localised hole comes out too deep, it comes out too near the valence band. The crossing (+1/−1) doesn't depend on that, and lies 2.15 eV above the valence-band top. At the level (0/−1) the hole is localised on and around one Si (one with 1 C and 2 Ca neighbours). Its energy is taken from the orbital that it empties, in the distorted cell with that orbital filled, since r²SCAN would spread it out, and moves with the valence-band top from r²SCAN to HSE06. In our tests holes that spread this far over their neighbours came out 0.2 to 0.3 eV too deep in a cell of the usual size.", "At a charge of −1, it has 1 C at 1.65 Å, where N had 1 C at 1.18 Å, and lies 0.3 Å off the site, and one S atom has moved 0.7 Å away from the defect's site. At a charge of +1, it has 1 C at 1.73 Å, where N had 1 C at 1.18 Å, and lies 0.9 Å off the site. At a charge of +2, with one unpaired electron and 71% of the atoms' spin on one C and one S, it has 1 C at 1.85 Å and 1 S at 2.25 Å, where N had 1 C at 1.18 Å, and lies 1.6 Å off the site, and one S atom has moved 2.2 Å towards the defect's site. At a charge of +3, it has 1 C at 1.94 Å and 2 S at 2.26 to 2.30 Å, where N had 1 C at 1.18 Å, and lies 1.7 Å off the site, and one S atom has moved 2.2 Å towards the defect's site. At a charge of 0 the defect has the localised hole. 31% of its orbital is on one Si, with 25% on one S and 17% on one C nearby. The Si's bond to C, of 1.65 Å, lengthens by 0.02 Å, and its 2 bonds to Ca, of 2.88 Å, lengthen by between 0.08 and 0.12 Å.", "By these energies the crystal can't form from N₂ at 1000 K and 1 bar (−1.03 eV for N), so, of the growths that its competing phases allow, the one that needs the least of that gas is taken, whether or not it is the best. These energies put the crystal 188 meV per atom above its competing phases of other formulas, so it is taken as level with them, which narrows the chemical potentials' range or fixes them.", "The following capture's numbers are only for information, and aren't settled, since the carrier is loosely trapped, and in GaN such a one's emission came out 0.8 eV too low. At a charge of 0 the defect can capture an electron from the conduction-band bottom, which frees 1.70 eV. The atoms then move, by 2.3 amu^½ Å in mass-weighted distance, and give 0.48 eV to phonons, so the emission peaks at 1.22 eV. Of that relaxation, 0.25 eV is the correction for the cell's size, mostly for the ions' polarisation beyond it. The motion and its forces are only those within the cell. By the forces that set off that motion, the phonons' mean energy is 70 meV, and so the Huang–Rhys factor is 6.9. That makes the band 0.43 eV wide at half its height in the cold, and 0.46 eV at 300 K. The two states' parabolas cross 0.77 eV up, which is the classical barrier to capture without light. Any error in HSE06's gap passes into these energies.", "By this method a hole also traps itself in the perfect crystal, by 0.23 eV, so no more than the rest of its depth binds it to the defect.", "These numbers aren't settled, and are only for information. Counted from the valence-band top, the runs put the level (+1/0) at 1.41 eV.", "No growth is in equilibrium with so unstable a crystal. Its own atoms' chemical potentials are on average 0.19 eV higher than those that are used, and one element's may be many times that, which would shift the formation energies, but not the levels. The supercell's shape and volume were held, and the strain around this Si reaches its images, so the formation energies may be too high or too low.", "The size correction reaches 2.7 eV, so the energy at a charge of +3 is less sure. The charge +2 is stable by only 0.03 eV, which is within this method's error, so it may not be stable at all. Only the nearest neighbours are listed, so longer bonds may be left out. HSE06 often makes so wide a gap too narrow, by a few tenths of an eV or, in the widest, by over 2 eV, so levels may lie further from one edge or both than is given, and one just inside the true gap may be missed. The edges' error also passes into the formation energies of charged states, and of those with a shallow or localised carrier."]}, "run_times": {"this_property": ["Our DFT code, r²SCAN single point (14 atoms, 48 k-points): 9 s on 4 vCPUs (Intel Xeon Platinum 8488C).", "Our DFT code, HSE06 single point with band energies (14 atoms, 24 k-points, bands at 7 k-points): 73 s on 16 vCPUs (AMD EPYC).", "Our DFT code, r²SCAN single point with band energies (14 atoms, 75 k-points, bands at 4 k-points): 12 s on 4 vCPUs (AMD EPYC).", "Our DFT code, r²SCAN DFPT Γ-point phonons, permittivity and Born charges with their ground state (14 atoms, 48 k-points, further k-points of its own for the field's response): 26 s on 16 vCPUs (AMD EPYC).", "pydefect, finite-size charge corrections, 22 runs: 2 to 4 s each on 4 vCPUs, summing to 64 s.", "Its runs, timed or not, include those on the perfect crystal, and any on an element, but not those behind its hull of competing phases."]}}